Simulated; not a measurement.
{"formula": "BaIr6In12", "space_group": "R-3m", "property": "orbital make-up of the electronic states", "method": {"name": "r²SCAN, with Löwdin's projections of the states", "program": "our DFT code", "known_error": "In our tests on 61 crystals, our DFT code and VASP agreed within 0.05 eV on a centre and 1 point on a share nine times in ten, but another choice of orbitals often changes a share by 10 to 60% of itself, and typically moves a centre by 0.1 eV, or by 0.3 for an early metal's d and 0.7 for a metal's p."}, "notes": ["Our DFT code projects the states on free atoms' orbitals, made orthogonal by Löwdin's method, and our own script averages over energy, so counts and shares are approximate.", "A shell's centre is the mean energy of the middle 80% of its filled states, over all its element's atoms, and its marks are the means around their 10% and 90% points. Its count includes its share of the bonds, so a formally empty shell has one too.", "Energies are from the Fermi level, and states are counted down to −12 eV, or −17 for Ba 5p, In 5s and In 5p. A shell may have gaps between its marks, so its centre is a mean and needn't be a level. Weight in a distant band can pull a mark far out, and the centre too.", "Densities of states are of both spins, and are converged to about 5%, except beside narrow peaks and in dips. Those at the Fermi level are averaged over about 0.1 eV, so beside a steep edge they take in its tail.", "The rest of the states lies in shells that aren't named, such as most elements' outer s, or in no orbital, as between the atoms. Most metals' empty p shells aren't projected on, so their neighbours' counts and shares take in part of that weight.", "The empty d shell of Ba is projected on for the shares, and not for the counts.", "The d shell of Ba is wide enough to take in part of the neighbours' states, so its weight at the Fermi level can be too high.", "These states are calculated without spin–orbit coupling, which would split Ba 5p, In 5p and Ir 5d."], "structure": {"cell": {"a": 12.472, "c": 9.297}, "sites": [["Ba", "3a", 0, 0, 0], ["Ir", "18h", 0.1389, 0.8611, 0.5969], ["In", "18g", 0.3782, 0, 0.5], ["In", "18h", 0.0895, 0.9105, 0.3311]], "relaxed_in": "r²SCAN", "starting_structure": "a calculated one from the Alexandria database"}, "values": {"filled_shells": {"Ba 5p": {"electrons_per_atom": 5.9, "centre_eV": -14.36, "lower_mark_eV": -14.7, "upper_mark_eV": -14.3}, "Ir 5d": {"electrons_per_atom": 8.2, "centre_eV": -2.22, "lower_mark_eV": -4.1, "upper_mark_eV": -0.9}, "In 5s": {"electrons_per_atom": 1.1, "centre_eV": -5.79, "lower_mark_eV": -8.7, "upper_mark_eV": -2.2}, "In 5p": {"electrons_per_atom": 2.0, "centre_eV": -3.47, "lower_mark_eV": -7.6, "upper_mark_eV": -0.6}}, "states_at_the_fermi_level_per_eV_per_atom": 0.35, "mean_states_per_eV_per_atom_in_ranges_from_the_fermi_level": {"−1.5 to 0 eV": 0.65, "−0.3 to 0 eV": 0.41, "0 to 0.3 eV": 0.28, "0 to 1.5 eV": 0.3}, "shares_at_the_fermi_level_percent": {"In 5p": 46, "Ir 5d": 33, "In 5s": 8, "Ba 5d": 5, "the rest": 8}, "states_at_the_fermi_level_per_eV_per_atom_of_its_element": {"Ba 5d": 0.3, "Ir 5d": 0.36, "In 5s": 0.047, "In 5p": 0.25}}, "ground_state": {"method": "r²SCAN", "program": "our DFT code", "energy_above_hull_meV_per_atom": 35, "magnetic_order": "none"}, "notes_on_the_results": {"notes": ["Within 1.5 eV of the Fermi level the density of states, per eV and atom and averaged over about 0.1 eV, is highest (1.25) at the lower end of that range. Within 1.5 eV of the Fermi level it is lowest (0.17) at +1.05 eV."]}, "run_times": {"this_property": ["Our DFT code, r²SCAN single point with density of states, 2 runs (19 atoms, 5×5×5 k-mesh, 10×10×10 k-mesh for the density of states): 68 to 79 s each on 16 vCPUs (Intel Xeon).", "Of these, the runs added for the analysis of the shells (methods run: r²SCAN) used 18 vCPU-minutes.", "Of these, the runs added for the analysis of the Fermi level (methods run: r²SCAN) used 21 vCPU-minutes.", "A calculation may also rest on runs that weren't added for it."]}}